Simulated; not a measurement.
{"formula": "YPdBi", "space_group": "P6_3mc", "property": "plasma frequency and Fermi velocity", "method": {"name": "r²SCAN", "program": "The DFT code and BoltzTraP2 26.3.1", "known_error": "In our tests on 28 metals, its plasma frequencies missed the measured ones by 13% in the median and were mostly too high, most of all in the magnets Fe and FeSn, at 1.7 and 2.6 times the measured."}, "notes": ["BoltzTraP2 interpolated the bands from 720 irreducible k-points. The sums over the Fermi surface are at 300 K, without spin–orbit coupling. The plasma frequency is Drude's, unscreened. All electrons are taken to have one mean free path λ, which isn't calculated. Correlations that make electrons heavier are left out."], "caution": "Some of these results are doubtful; see the notes after them.", "values": {"plasma_frequency_eV": 0.93, "rms_fermi_velocity_1e5_m_per_s": 3.1, "resistivity_times_mean_free_path_1e-16_ohm_m2": 257, "lowest_plasma_frequency_eV": 0.72, "highest_plasma_frequency_eV": 1.02, "resistivity_times_mean_free_path_along_best_axis_1e-16_ohm_m2": 240, "resistivity_times_mean_free_path_along_worst_axis_1e-16_ohm_m2": 297}, "structure": {"cell": {"a": 4.666, "c": 7.624}, "sites": [["Y", "2a", 0, 0, 0], ["Pd", "2b", "1/3", "2/3", 0.1518], ["Bi", "2b", "1/3", "2/3", 0.7697]], "relaxed_in": "r²SCAN", "starting_structure": "a calculated one from the Alexandria database"}, "ground_state": {"method": "r²SCAN", "program": "dft", "energy_above_hull_meV_per_atom": 91, "magnetic_order": "none"}, "notes_on_the_results": {"notes": ["The plasma frequency is 1.02 eV in the ab plane and 0.72 along c, with a root mean square of 0.93. On their own k-mesh, these sums have 0.083 states per eV and atom at the Fermi level.", "The resistivity times λ is 240 × 10⁻¹⁶ Ω m² in the ab plane and 297 along c, with a harmonic mean of 257.", "In this method it has few carriers, whose number rests on a slight overlap of the bands, so these figures are only rough.", "The remaining notes are on the crystal's structure and ground state.", "The crystal lies 91 meV per atom above another structure of this formula, one from the Materials Project in space group F-43m.", "Spin–orbit coupling takes the ground state's density of states at the Fermi level from 0.08 to 0.06 per eV per atom."]}, "run_times": {"this_property": ["r²SCAN single point with band energies, 2 runs (6 atoms, 405 k-points): 31 s (bands at 56 k-points) and 44 s (bands at 120 k-points) on 4 vCPUs (Intel Xeon).", "r²SCAN single point with band energies, 5 runs (6 atoms, 405 k-points): from 13 s (bands at 308 k-points) to 20 s (bands at 720 k-points) on 16 vCPUs (Intel Xeon), summing to 81 s.", "BoltzTraP2, band interpolation and Boltzmann transport, 4 runs (6 atoms): from 2 s (4 bands, 56 irreducible k-points) to 5 s (3 bands, 720 irreducible k-points) on 4 vCPUs (AMD EPYC), summing to 12 s.", "Together these used 27 vCPU-minutes."]}}